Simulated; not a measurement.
{"formula": "Sr3Cu4Sb4", "space_group": "Immm", "property": "plasma frequency and Fermi velocity", "method": {"name": "r²SCAN", "program": "The DFT code and BoltzTraP2 26.3.1", "known_error": "In our tests on 28 metals, its plasma frequencies missed the measured ones by 13% in the median and were mostly too high, most of all in the magnets Fe and FeSn, at 1.7 and 2.6 times the measured."}, "notes": ["BoltzTraP2 interpolated the bands from 980 irreducible k-points. The sums over the Fermi surface are at 300 K, without spin–orbit coupling. The plasma frequency is Drude's, unscreened. All electrons are taken to have one mean free path λ, which isn't calculated. Correlations that make electrons heavier are left out."], "values": {"plasma_frequency_eV": 2.3, "rms_fermi_velocity_1e5_m_per_s": 5.7, "resistivity_times_mean_free_path_1e-16_ohm_m2": 55.9, "lowest_plasma_frequency_eV": 0.7, "highest_plasma_frequency_eV": 3.01, "resistivity_times_mean_free_path_along_best_axis_1e-16_ohm_m2": 35.3, "resistivity_times_mean_free_path_along_worst_axis_1e-16_ohm_m2": 400}, "structure": {"cell": {"a": 4.749, "b": 7.089, "c": 15.228}, "sites": [["Sr", "2a", 0, 0, 0], ["Sr", "4j", 0.5, 0, 0.3676], ["Cu", "8l", 0, 0.3224, 0.3331], ["Sb", "4h", 0, 0.2027, 0.5], ["Sb", "4i", 0, 0, 0.2195]], "relaxed_in": "r²SCAN", "starting_structure": "a calculated one from the Open Quantum Materials Database"}, "ground_state": {"method": "r²SCAN", "program": "dft", "energy_above_hull_meV_per_atom": 67, "magnetic_order": "none"}, "notes_on_the_results": {"notes": ["The plasma frequency is 3.01 eV along b, 2.52 along a and 0.70 along c, with a root mean square of 2.30. On their own k-mesh, these sums have 0.15 states per eV and atom at the Fermi level.", "The resistivity times λ is 35.3 × 10⁻¹⁶ Ω m² along b, 43.8 along a and 400 along c, with a harmonic mean of 55.9."]}, "run_times": {"this_property": ["r²SCAN single point with band energies, 7 runs (11 atoms, 200 k-points): from 13 s (bands at 65 k-points) to 74 s (bands at 980 k-points) on 16 vCPUs (Intel Xeon), summing to 3.2 min.", "BoltzTraP2, band interpolation and Boltzmann transport, 4 runs (11 atoms, 4 bands): from 3 s (65 irreducible k-points) to 7 s (980 irreducible k-points) on 4 vCPUs (AMD EPYC), summing to 17 s.", "Together these used 53 vCPU-minutes."]}}